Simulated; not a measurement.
{"formula": "Sc3Te", "space_group": "Cmcm", "property": "surface energy and work function", "of": {"face": "(0 2 1)", "termination": "Sc, with ScTe at 0.14 Å beneath it as cut"}, "method": {"name": "r²SCAN on a slab", "program": "dft", "known_error": "In our r²SCAN tests on four faces of Fe and Ni, work functions were 0.25 to 1.0 eV too low, and Fe's mean surface energy matched measurement; other magnets' are untested."}, "notes": ["The slab was started in the crystal's magnetic order, and no other was tried at the face.", "The surface stress is rough: in our test on one face of a metal, it went from 0.8 to 1.9 N/m with the mesh and the thickness.", "The cut breaks 17.6 Sc–Sc (3.09 to 3.42 Å) and 15.1 Sc–Te (2.91 to 3.27 Å) bonds per nm², for the two new faces together.", "The slab is bare and stoichiometric. A learned potential (PET-OMat) chose its cut and starting positions, from which r²SCAN relaxed it. A reconstruction may have been missed, and no other thickness was tried.", "The values leave out spin–orbit coupling."], "caution": "The crystal's structure or ground state is in some doubt; see the notes after the results.", "values": {"surface_energy_J_per_m2": 1.05, "work_function_eV": 3.33, "tensile_surface_stress_averaged_over_directions_N_per_m": 1.1, "outer_atoms_move_out_from_slab_middle_A": {"Sc": -0.01}}, "structure": {"cell": {"a": 3.765, "b": 11.273, "c": 8.951}, "sites": [["Sc", "4c", 0, 0.055, 0.25], ["Sc", "8f", 0, 0.3661, 0.0369], ["Te", "4c", 0, 0.7651, 0.25]], "relaxed_in": "r²SCAN", "starting_structure": "a calculated one from the Alexandria database", "slab": {"atoms": 24, "thickness_A": 14.3, "surface_cell": {"a": 3.76, "b": 10.74, "gamma": 79.9}}}, "ground_state": {"method": "r²SCAN", "program": "dft", "energy_above_hull_meV_per_atom": 20, "magnetic_order": "ferromagnetic", "kind_of_order_is_decided_in_this_method": false}, "notes_on_the_results": {"notes": ["Another cut of this face gives 1.01 J/m².", "The remaining notes are on the crystal's structure and ground state.", "The magnetic order is undecided, since the lowest states are too close to rank with confidence. DFT often gives a metal weak moments that the real one lacks, so this one's may not be real."]}, "run_times": {"this_property": ["The learned potential PET-OMat, first guess at the structure, which DFT may not use (8 atoms): 9 s on 4 vCPUs (AMD EPYC).", "The learned potential PET-OMat, screening and relaxations of candidate slabs, 3 runs (at most 96 atoms): from 30 s (1 face) to 2.8 min (13 faces) on 16 vCPUs (AMD EPYC), summing to 4.0 min.", "r²SCAN relaxation in a fixed cell, 4 runs (spin-polarised, cell with vacuum, 5 steps): from 63 s (16 atoms, 50 k-points) to 5.9 min (24 atoms, 40 k-points) on 16 vCPUs (AMD EPYC), summing to 12 min.", "r²SCAN single point, 7 runs (spin-polarised): from 49 s (8 atoms, 1,260 k-points) to 4.6 min (24 atoms, 90 k-points, cell with vacuum) on 16 vCPUs (AMD EPYC), summing to 15 min.", "Together these used 8.4 vCPU-hours.", "These runs were for 4 cuts of its faces together."]}}